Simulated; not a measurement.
{"formula": "Tl3PuSb2S6", "space_group": "P-1", "property": "band gap", "method": {"name": "HSE06, without phonons or spin–orbit coupling", "program": "dft", "known_error": "We have no test on such magnets, and in our tests on four magnetic dioxides of actinides HSE06 missed the measured gap by 0.3 eV on average."}, "notes": ["Whether the gap is direct is judged in the zone of the magnetic cell, which is twice as large as the crystal's primitive cell and folds its bands.", "Spin–orbit coupling, which is left out, may narrow this gap.", "In our tests on 202 insulators with thallium, it took 0.15 eV off the gap in the median, and up to 1.0.", "HSE06 with spin–orbit coupling isn't set up here for magnets.", "The remaining notes are on the crystal's structure and ground state.", "A partly filled 5f shell has several states in r²SCAN, and a calculation can end in one that is up to 0.1 eV per atom above the lowest, with another gap and another ranking of the magnetic orders. An order of the 5f electrons can distort a crystal far more here than it really does: in our tests it strained a cubic one by 3.5%.", "r²SCAN puts the filled 5f levels of plutonium too high and the empty ones too low, so the real gap may be much wider than r²SCAN's.", "The ground state's two gaps alone don't show whether spin–orbit coupling has inverted the bands.", "r²SCAN+rVV10 can choose the wrong magnetic order, or give one to a crystal that really has none."], "caution": "The crystal's structure or ground state is in some doubt; see the notes after the results.", "values": {"band_gap_eV": 1.51, "gap_type": "indirect", "least_direct_gap_eV": 1.82, "band_gap_with_spin_orbit_eV": null}, "structure": {"cell": {"a": 7.085, "b": 7.102, "c": 7.691, "alpha": 71.53, "beta": 81.13, "gamma": 60.29}, "sites": [["Tl", "1a", 0, 0, 0], ["Tl", "2i", 0.3373, 0.3102, 0.999], ["Pu", "1g", 0, 0.5, 0.5], ["Sb", "2i", 0.3339, 0.8245, 0.5243], ["S", "2i", 0.0314, 0.7451, 0.7073], ["S", "2i", 0.3166, 0.0832, 0.6961], ["S", "2i", 0.3484, 0.5332, 0.2798]], "relaxed_in": "r²SCAN+rVV10", "starting_structure": "a calculated one from the Alexandria database"}, "ground_state": {"method": "r²SCAN+rVV10", "program": "dft", "energy_above_hull_meV_per_atom": 23, "band_gap_eV": 0.69, "band_gap_with_spin_orbit_eV": 0.32, "magnetic_order": "antiferromagnetic", "kind_of_order_is_decided_in_this_method": false}, "notes_on_the_results": {"notes": ["The remaining notes are on the crystal's structure and ground state.", "The crystal's relaxation began in space group C2/m with 12 atoms in the primitive cell, and didn't keep that symmetry.", "The ground state's moments on plutonium are the spins alone, without the orbital moments that spin–orbit coupling brings. The real moments on plutonium, and their order, may be quite different, or they may vanish.", "The magnetic order is undecided, since the lowest states are too close to rank with confidence.", "The gap depends on the order: in r²SCAN+rVV10 and on the same k-points, another state, with a net moment of 5.0 μB per formula unit, has a gap that is 0.08 eV narrower."]}, "run_times": {"this_property": ["HSE06 single point with band energies, 2 runs (24 atoms, 18 k-points, bands at 7 k-points, spin-polarised): 23 to 26 min each on 32 vCPUs (Intel Xeon).", "PBEsol+U single point, 2 runs (24 atoms, 4 k-points, spin-polarised): 30 s to 6.5 min each on 4 vCPUs (Intel Xeon).", "PBEsol+U search for the lowest filling of the orbitals (24 atoms, 4 k-points, spin-polarised, light settings): 8.1 min on 4 vCPUs (Intel Xeon).", "Together these used 27 vCPU-hours."]}}